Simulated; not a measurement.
{"material": "A free film of wurtzite (P6₃mc) GaN with (10-10) faces, 2 layers of cations thick, at its crystal's own lattice, bare", "series": ["A free film of wurtzite (P6₃mc) GaN with (10-10) faces, at its crystal's own lattice, bare. What changes is the thickness.", "A free film of a compound in the phase wurtzite (P6₃mc) with (10-10) faces, 2 layers of cations thick, at its crystal's own lattice, bare. What changes is the compound."], "method": "Plane-wave PAW DFT in VASP 6.6.1, with static nuclei and a 600 eV cutoff, on a neutral periodic film of Ga4N4 with 14 Å of vacuum and a dipole correction. It was cut from the crystal's r²SCAN+rVV10 structure (indexed on a cell of 3.185, 3.185 and 5.188 Å at 90.0°, 90.0° and 120.0°), with a face of 3.185 × 5.188 Å at 90.0°. Energies are on a 3×3 k-mesh that is shifted off Γ. Levels are on a 6×4 one with Γ, which can miss a band's edge, and so are HSE06's energies, as differences from r²SCAN+rVV10's. One-shot HSE06 is HSE06's energy and levels on r²SCAN+rVV10's orbitals, without self-consistency. There is no vibrational energy, substrate or electrode. The learned potential PET-MAD, with an electrostatic term of ours, relaxed 139 arrangements of a face on 1 cut between the layers of cations, with the inside held, and then 26 whole films. It also relaxed 3 starts made from the forms that like films take at another thickness or strain, in a smaller cell or in a like compound. With steps from PET-MAD, r²SCAN+rVV10 relaxed 2 structures, and this is the lowest. The others ended +0.12 eV from it. One that only DFT keeps may have little or no barrier against leaving its phase. No larger cell was searched, and no other phase unless this film or a like one fell into it. Every atom was free, with no symmetry. The other functionals' values are single points on that structure and on its crystal's. By our own marks, a film keeps its phase if at most a twentieth of its middle layers' bonds break, as few are new, and as vectors they lie within 0.28 Å of the crystal's on average. A bond that moves by over 1.2 Å counts as broken.", "known_errors": ["r²SCAN+rVV10's bare surface energies, as means over Wulff shapes, against 17 measured on oxides, nearly all by calorimetry on powders: 28% off on average (our mark is 25%), and 7 are too large in size; the changes between them are 79% off (mark 50%), and 37 of 49 go the right way. This missed our marks. The measurements disagree too: monoclinic ZrO2 has 3.45 J/m² by its heat of solution (Radha et al., 2009), and 1.93 by that of adsorbing water (Drazin and Castro, 2015).", "r²SCAN+rVV10's shifts of the outer atoms, against 18 from diffraction on TiO2, Al2O3, MgO and ZnO: 64% off on average (our mark is 40%), and 12 are too large in size; 16 of 18 have the right sign. This missed our marks.", "The crystals' ionisation energies in HSE06, one-shot or self-consistent, against 9 from photoemission on oxides and GaN: 7% off on average (our mark is 10%), and 3 are too large in size; the changes between them are 71% off (mark 50%), and 24 of 27 go the right way. This missed our marks.", "A search with twice the effort, from another seed, found a lower form, by over 0.02 J/m², in 0 of 40 bare films that keep their phase. The largest gain was 0.00 J/m², or 0% of their mean surface energy.", "The records give the forms so found, but a film with no such start may have missed as much.", "In PBEsol, Quantum ESPRESSO's energies for each area differ from VASP's by 1.1% on average, in 82 of our bare films.", "On average over the 22 of our bare GaN films that had both, one-shot HSE06 differs from self-consistent HSE06 by 0.2% in the energy for each area, +0.15 eV (+2.4%) in the ionisation energy and -0.00 eV (-0.1%) in the gap."], "doubts": ["Some of these results are doubtful; see the notes after them."], "thickness_at_the_crystal's_density_nm": 0.55, "r²SCAN+rVV10_phase": "Of the 8 bonds that its middle has as cut, it has broken 3, and it has made 1 new. As vectors they lie 0.87 Å from the crystal's. The coordination there is 3.3. So it has left its phase, as it was cut.", "energies": {"about": "The film's energy over that of its crystal, for the area of its two faces, so it's their mean.", "excess_energy_J_per_m2": {"r²SCAN+rVV10": 1.863, "r²SCAN": 1.652, "PBEsol": 1.55, "LDA": 1.665, "one-shot HSE06": 1.525, "HSE06": 1.521, "spread_as_percent_of_the_main_value": 18}, "the_compound's_usual_phase": "wurtzite (P6₃mc)", "the_film's_energy_over_that_phase's_crystal_meV_per_cation": {"r²SCAN+rVV10": 960.5, "r²SCAN": 851.8, "PBEsol": 799.3, "LDA": 858.5, "one-shot HSE06": 786.2, "HSE06": 784.4}}, "r²SCAN+rVV10_stress": {"about": "The film's stress beyond its crystal's, as the mean of its two faces. It's positive where a face would shrink, and x is along the cell's first axis.", "excess_stress_N_per_m": {"xx": -2.85, "yy": -5.01, "xy": 0.0}}, "levels_eV": {"the_top's_vacuum_over_the_bottom's": {"r²SCAN+rVV10": 0.0, "r²SCAN": 0.0, "PBEsol": 0.0, "LDA": 0.0, "HSE06": 0.0}, "about_the_edges": "Against the vacuum beside each face. The film's own edges are its last filled and first empty levels, wherever in the film they lie.", "the_film's_own_edges": {"r²SCAN+rVV10": {"top": {"ionisation_energy": 5.97, "electron_affinity": 3.43}, "bottom": {"ionisation_energy": 5.96, "electron_affinity": 3.43}, "gap": 2.53}, "one-shot HSE06": {"top": {"ionisation_energy": 6.54, "electron_affinity": 3.14}, "bottom": {"ionisation_energy": 6.54, "electron_affinity": 3.14}, "gap": 3.4}, "HSE06": {"top": {"ionisation_energy": 6.41, "electron_affinity": 3.02}, "bottom": {"ionisation_energy": 6.41, "electron_affinity": 3.02}, "gap": 3.39}}}, "r²SCAN+rVV10_structure": {"about": "Coordinations are Hoppe's effective ones, with their weighted bond lengths. An anion's charge is Bader's, with its hydrogens'. A face's anions are those down to 1.2 Å under its outer layer of cations.", "space_group_within_0.05_A": "P2/m", "its_cut_leaves_two_like_faces": true, "the_crystal": {"coordination": 4.0, "bond_A": 1.949, "bader_charge_e": 1.62, "anions": ["2 N on 4 cations at 1.95 Å, -1.62 e"]}, "layers_of_cations_from_the_top": {"coordination": [3.3, 3.3], "bond_A": [1.866, 1.866], "bader_charge_e": [1.59, 1.59]}, "spacings_between_them_A": [2.62], "their_changes_from_the_crystal's_percent": [-5.0], "each_face's_anions_and_any_foreign_ones_inside": {"top": ["1 N on 3 cations at 1.84 Å, -1.57 e", "1 N on 4 cations at 1.94 Å, -1.62 e"], "bottom": ["1 N on 3 cations at 1.84 Å, -1.57 e", "1 N on 4 cations at 1.94 Å, -1.62 e"]}, "cell_A": [[3.185, 0.0, 0.0], [0.0, 5.188, 0.0], [0.0, 0.0, 17.6]], "fractional_positions": {"N": "0.9988 0.8867 0.6015; 0.4989 0.3858 0.5565; 0.4988 0.9974 0.4435; 0.9988 0.4965 0.3985", "Ga": "0.9989 0.5437 0.5837; 0.4989 0.0213 0.5651; 0.4988 0.3620 0.4349; 0.9988 0.8395 0.4163"}}, "notes_on_the_results": {"doubts": ["This film has left the phase that it was cut from, so its values are those of what it became, and its energy for each area isn't that phase's surface energy. "]}, "run_times": ["a crystal's r²SCAN+rVV10 relaxation in VASP, with steps from PET-MAD, 4 runs (2 to 4 atoms): 209 to 715 s each on 8 vCPUs (AMD EPYC).", "a search of the faces with the learned potential PET-MAD, 2 runs (8 atoms): 69 to 108 s each on 16 vCPUs (AMD EPYC, Intel Xeon).", "a film's r²SCAN+rVV10 relaxation in VASP, with steps from PET-MAD, 2 runs (8 atoms): 265 to 321 s each on 8 vCPUs (AMD EPYC).", "relaxations with the learned potential PET-MAD (8 atoms): 20 s on 8 vCPUs (Intel Xeon).", "a film's single points in VASP, in r²SCAN+rVV10, r²SCAN, PBEsol and the LDA, with Bader's charges by critic2 (8 atoms): 331 s on 8 vCPUs (AMD EPYC).", "a film's one-shot HSE06 single point in VASP, after one in r²SCAN+rVV10 (8 atoms): 270 s on 8 vCPUs (AMD EPYC).", "a film's HSE06 single point in VASP, after one in r²SCAN+rVV10 (8 atoms): 1,005 s on 16 vCPUs (AMD EPYC).", "a crystal's single points in VASP, in r²SCAN+rVV10, r²SCAN, PBEsol and the LDA, with Bader's charges by critic2, 2 runs (4 atoms): 149 to 286 s each on 8 vCPUs (AMD EPYC).", "a crystal's one-shot HSE06 single point in VASP, after one in r²SCAN+rVV10, 2 runs (4 atoms): 320 to 373 s each on 8 vCPUs (AMD EPYC).", "a crystal's HSE06 single point in VASP, after one in r²SCAN+rVV10, 2 runs (4 atoms): 1,666 to 1,927 s each on 32 vCPUs (AMD EPYC).", "a crystal's r²SCAN+rVV10 relaxation in VASP, with steps from PET-MAD (8 atoms): 533 s on 16 vCPUs (AMD EPYC)."]}